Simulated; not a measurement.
{"formula": "Pd3AgSb8", "space_group": "R-3", "property": "relaxed structure and formation energy", "method": {"name": "r²SCAN", "program": "dft", "known_error": "On compounds other than oxides and halides in our tests, it missed measured formation enthalpies by 0.06 eV per atom and volumes by 1.6% on average. Its competing phases and elements may have used any of our builds. Put on one zero, their energies agreed within 0.13 meV per atom in nine of ten, but about one magnetic run in fifty ended in another state."}, "notes": ["A learned potential took the relaxation's first steps, and DFT finished it. No distortion of lower symmetry was looked for, except any that an order of spins or orbitals brings, so the crystal may be unstable against one.", "The values with spin–orbit coupling rest on a further run, with no atom moved. All the others leave it out.", "The hull is built from a list of measured and predicted phases of these elements, in the same method. Most of those were relaxed by a learned potential and then loosely by DFT, which in a few left the potential's cell as it was.", "In our tests the cohesive energies of 22 transition metals missed by 0.4 eV per atom on average, and a compound carries its elements' errors in proportion.", "The states at the Fermi level are averaged over about 0.1 eV.", "A label such as Sb1 counts that element's sites, in the structure's order.", "The formation energy is relative to fcc Pd (ferromagnetic in r²SCAN, unlike the real metal; the moments lower that metal by about 10 meV per Pd atom), fcc Ag and rhombohedral Sb.", "Our list of phases has no other structure of this formula, so none was compared."], "structure": {"cell": {"a": 9.302, "c": 11.421}, "sites": [["Pd", "9d", 0.5, 0, 0.5], ["Ag", "3b", 0, 0, 0.5], ["Sb", "6c", 0, 0, 0.1254], ["Sb", "18f", 0.0016, 0.2582, 0.6281]], "relaxed_in": "r²SCAN", "before_relaxation": {"source": "a guess, made by putting other elements into another crystal's structure, and relaxing or resizing it with learned potentials", "space_group": "R-3", "cell": {"a": 9.308, "c": 11.447}, "sites": [["Pd", "9d", 0.5, 0, 0.5], ["Ag", "3b", 0, 0, 0.5], ["Sb", "6c", 0, 0, 0.1253], ["Sb", "18f", 0.002, 0.2583, 0.6279]]}}, "values": {"formation_energy_eV_per_atom": -0.216, "energy_above_hull_meV_per_atom": 42, "cohesive_energy_eV_per_atom": 3.18, "band_gap_eV": 0.0, "states_at_fermi_level_per_eV_per_atom": 0.34, "unenhanced_sommerfeld_coefficient_mJ_per_K2_per_mol_of_atoms": 0.81, "density_g_per_cm3": 8.16, "volume_Å3_per_atom": 23.77, "magnetic_order": "none", "formation_energy_with_spin_orbit_eV_per_atom": -0.215, "band_gap_with_spin_orbit_eV": 0.0, "states_at_fermi_level_with_spin_orbit_per_eV_per_atom": 0.35, "dimensions_of_bonding": 3, "is_polar": false, "nearest_neighbours_Å": {"Pd–Sb": 2.69, "Ag–Sb": 2.81}, "neighbours": {"Pd": "6 Sb (2 at 2.69, 2 at 2.70 and 2 at 2.73 Å) [octahedron, angles 84 to 96°]", "Ag": "6 Sb at 2.81 Å [octahedron, angles 85 to 95°]", "Sb1": "3 Pd at 2.73 Å and 1 Sb at 2.86 Å", "Sb2": "2 Pd at 2.69 and 2.70 Å, 1 Ag at 2.81 Å and 1 Sb at 2.85 Å"}, "lowest_mixture_of_other_formulas": [{"formula": "PdSb2", "space_group": "Pa-3", "share_of_atoms": 0.75, "formation_energy_eV_per_atom": -0.344, "structure_is_from": "the Materials Project"}, {"formula": "Sb", "share_of_atoms": 0.167}, {"formula": "Ag", "share_of_atoms": 0.083}], "energy_above_that_mixture_meV_per_atom": 42}, "notes_on_the_results": {"notes": ["The relaxed crystal is itself among the listed phases, one built by analogy with a form of Pd₃AuSb₈.", "No lower state came from starting with parallel or opposed spins."]}, "run_times": {"relaxation_and_ground_state": ["The learned potential PET-MAD, first guess at the structure, which DFT may not use (12 atoms): 12 s on 4 vCPUs (AMD EPYC).", "r²SCAN single point, 6 runs (12 atoms): from 18 s (108 k-points, light settings) to 40 s (108 k-points, spin-polarised, light settings) on 4 vCPUs (Intel Xeon), summing to 3.0 min.", "r²SCAN single point, 4 runs: from 8 s (12 atoms, 324 k-points) to 2.8 min (24 atoms, 4×4×4 k-mesh, spin-polarised, light settings) on 16 vCPUs, summing to 3.4 min.", "r²SCAN relaxation (12 atoms, 128 k-points, 6 steps): 11 s on 16 vCPUs (AMD EPYC).", "r²SCAN single point with band energies (12 atoms, 196 k-points, bands at 136 k-points): 18 s on 16 vCPUs (Intel Xeon).", "r²SCAN single point with density of states (12 atoms, 81 k-points, 648-point k-mesh for the density of states): 7 s on 16 vCPUs (AMD EPYC).", "r²SCAN+SOC single point with density of states (12 atoms, 81 k-points, 648-point k-mesh for the density of states): 75 s on 16 vCPUs (Intel Xeon).", "Together these used 96 vCPU-minutes."]}}